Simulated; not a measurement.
{"formula": "IrO2F", "space_group": "Cc", "property": "Mössbauer parameters", "of": {"nucleus": "193Ir"}, "method": {"name": "r²SCAN", "program": "dft", "known_error": "These runs use's own PAW data, which differ from the ground state's."}, "notes": ["Spin–orbit coupling is left out, which can move the gradients at and beside Ir. In our tests it moved some heavy elements' by next to nothing, and Bi's in Bi₂Se₃ by over half.", "Where the asymmetry is near 1, the signs and Vzz's axis say little."], "caution": "The crystal's structure or ground state is in some doubt; see the notes after the results.", "values": {"sites": {"Ir": {"isomer_shift_mm_per_s": -0.39, "quadrupole_splitting_mm_per_s": 2.72, "Vzz_1e21_V_per_m2": 15.5, "asymmetry": 0.95, "Vzz_axis": "at 82° to its shortest bond (to O)"}}}, "structure": {"cell": {"a": 8.329, "b": 4.998, "c": 5.238, "beta": 122.53}, "sites": [["Ir", "4a", 0, 0.2225, 0], ["O", "4a", 0.0599, 0.0965, 0.7184], ["O", "4a", 0.2394, 0.3669, 0.2475], ["F", "4a", 0.4192, 0.0779, 0.7555]], "relaxed_in": "r²SCAN", "starting_structure": "a guess, made by putting other elements into another crystal's structure, and relaxing or resizing it with learned potentials"}, "ground_state": {"method": "r²SCAN", "program": "dft", "energy_above_hull_meV_per_atom": 54, "magnetic_order": "none"}, "notes_on_the_results": {"notes": ["The parameters are for atoms at rest. Velocities are for the γ ray of 73 keV. The splitting has the sign of eQVzz, for the ground level's tabulated quadrupole moment Q of +751 mb (Stone, IAEA, INDC(NDS)-0833, 2021).", "By Löwdin's projections in the DFT code, Ir's d orbitals hold 6.75 electrons, and dxy + dx²−y² − (dxz + dyz)/2 − dz² is −0.02, with z along the axis of Vzz. These counts move charge from anions to cations, so they compare only between sites with like neighbours, and to about 0.03 electron. A positive imbalance makes Vzz more positive, but uneven p orbitals, which aren't counted, often outweigh it.", "The isomer shift is against Ir metal, from the density at the nucleus by a straight line that is fitted to the measured shifts of 7 sites. So few sites make the known error itself unsure, and five of them are complex ions, which we calculated in salts of our own choice.", "The remaining notes are on the crystal's structure and ground state.", "The ground state's bands, in r²SCAN, touch or overlap only slightly, and that functional can close a real gap.", "Spin–orbit coupling takes the ground state's density of states at the Fermi level from 0.14 to 0.28 per eV per atom."]}, "run_times": {"this_property": ["r²SCAN single point with electric field gradients (8 atoms, 4,624 k-points): 2.3 min on 4 vCPUs (Intel Xeon).", "r²SCAN single point with electric field gradients on a coarser k-mesh as a check (8 atoms, 2,028 k-points): 65 s on 4 vCPUs (Intel Xeon).", "r²SCAN single point (8 atoms, 10×10×10 k-mesh): 15 s on 16 vCPUs (AMD EPYC).", "Together these used 18 vCPU-minutes."]}}